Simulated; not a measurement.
{"formula": "Cs3Mn3V4O16", "space_group": "P-1", "property": "electric field gradients and quadrupole couplings", "method": {"name": "r²SCAN+U (U = 1.7 eV on Mn and 1 eV on V)", "program": "dft", "known_error": "In our tests on 74 crystals, none a known magnet or with a U, 83 quadrupole couplings lay typically 10% from the measured ones, but small ones can be far off, and in four salts with nearly degenerate d orbitals Fe's Mössbauer splittings were mostly 1.6 to 3 times too large."}, "notes": ["The gradients are for atoms at rest. Vzz is the tensor's principal value of largest size. A coupling is the size of eQVzz/h, for the isotope's tabulated quadrupole moment Q (Stone, IAEA, INDC(NDS)-0833, 2021). A site's number counts its element's sites in the structure's order.", "The gradients are those of the magnetic state, whose order, uneven filling of the orbitals or slight distortion can give a site a gradient or an asymmetry that the structure's symmetry forbids. Where it makes a site's atoms differ, the largest is given. An NQR line leaves out the hyperfine field of that order, which would split it.", "The remaining notes are on the crystal's structure and ground state.", "In our tests on oxides, the gap in r²SCAN with a U missed measured ones by 0.5 eV on average, and was about as often too wide as too narrow.", "r²SCAN+U can choose the wrong magnetic order, or give one to a crystal that really has none."], "caution": "Some of these results are doubtful; see the notes after them.", "structure": {"cell": {"a": 5.208, "b": 7.494, "c": 11.545, "alpha": 77.85, "beta": 89.85, "gamma": 82.47}, "sites": [["Cs", "1a", 0, 0, 0], ["Cs", "2i", 0.1223, 0.261, 0.4829], ["Mn", "1e", 0.5, 0.5, 0], ["Mn", "2i", 0.0095, 0.4399, 0.1314], ["V", "2i", 0.4708, 0.8669, 0.7676], ["V", "2i", 0.4747, 0.328, 0.7631], ["O", "2i", 0.1714, 0.4536, 0.746], ["O", "2i", 0.1958, 0.3876, 0.9922], ["O", "2i", 0.2132, 0.2359, 0.2332], ["O", "2i", 0.3041, 0.7292, 0.8705], ["O", "2i", 0.3408, 0.6049, 0.1304], ["O", "2i", 0.3453, 0.8942, 0.6347], ["O", "2i", 0.3839, 0.6389, 0.3634], ["O", "2i", 0.4533, 0.0858, 0.8115]], "relaxed_in": "r²SCAN+U (U = 1.7 eV on Mn and 1 eV on V)", "starting_structure": "a measured one from the Crystallography Open Database"}, "values": {"sites": {"Cs1": {"Vzz_1e21_V_per_m2": 9.01, "asymmetry": 0.99, "isotope": "133Cs", "quadrupole_coupling_size_MHz": 0.747, "highest_NQR_line_MHz": 0.143}, "Cs2": {"Vzz_1e21_V_per_m2": 6.11, "asymmetry": 0.66, "isotope": "133Cs", "quadrupole_coupling_size_MHz": 0.507, "highest_NQR_line_MHz": 0.104}, "Mn1": {"Vzz_1e21_V_per_m2": -2.44, "asymmetry": 0.42, "isotope": "55Mn", "quadrupole_coupling_size_MHz": 19.5, "highest_NQR_line_MHz": 5.66}, "Mn2": {"Vzz_1e21_V_per_m2": -1.56, "asymmetry": 0.51, "isotope": "55Mn", "quadrupole_coupling_size_MHz": 12.4, "highest_NQR_line_MHz": 3.56}, "V1": {"Vzz_1e21_V_per_m2": -2.7, "asymmetry": 0.59, "Vzz_axis": "at 13° to its shortest bond (to O)", "isotope": "51V", "quadrupole_coupling_size_MHz": 3.4, "highest_NQR_line_MHz": 0.701}, "V2": {"Vzz_1e21_V_per_m2": -2.02, "asymmetry": 0.84, "Vzz_axis": "at 18° to its shortest bond (to O)", "isotope": "51V", "quadrupole_coupling_size_MHz": 2.55, "highest_NQR_line_MHz": 0.504}, "O1": {"Vzz_1e21_V_per_m2": 4.14, "asymmetry": 0.89, "isotope": "17O", "quadrupole_coupling_size_MHz": 2.57, "highest_NQR_line_MHz": 0.69}, "O2": {"Vzz_1e21_V_per_m2": -3.89, "asymmetry": 0.21, "isotope": "17O", "quadrupole_coupling_size_MHz": 2.41, "highest_NQR_line_MHz": 0.716}, "O3": {"Vzz_1e21_V_per_m2": 4.5, "asymmetry": 0.81, "isotope": "17O", "quadrupole_coupling_size_MHz": 2.79, "highest_NQR_line_MHz": 0.76}, "O4": {"Vzz_1e21_V_per_m2": 2.69, "asymmetry": 0.87, "isotope": "17O", "quadrupole_coupling_size_MHz": 1.66, "highest_NQR_line_MHz": 0.45}, "O5": {"Vzz_1e21_V_per_m2": 3.62, "asymmetry": 0.53, "isotope": "17O", "quadrupole_coupling_size_MHz": 2.24, "highest_NQR_line_MHz": 0.641}, "O6": {"Vzz_1e21_V_per_m2": -1.27, "asymmetry": 0.8, "isotope": "17O", "quadrupole_coupling_size_MHz": 0.788, "highest_NQR_line_MHz": 0.216}, "O7": {"Vzz_1e21_V_per_m2": -1.49, "asymmetry": 0.48, "isotope": "17O", "quadrupole_coupling_size_MHz": 0.92, "highest_NQR_line_MHz": 0.265}, "O8": {"Vzz_1e21_V_per_m2": 3.92, "asymmetry": 0.15, "isotope": "17O", "quadrupole_coupling_size_MHz": 2.43, "highest_NQR_line_MHz": 0.725}}}, "ground_state": {"method": "r²SCAN+U", "program": "dft", "energy_above_hull_meV_per_atom": 0, "magnetic_order": "ferromagnetic", "kind_of_order_is_decided_in_this_method": false}, "notes_on_the_results": {"notes": ["By Löwdin's projections, V1's d orbitals hold 3.25 electrons, and dxy + dx²−y² − (dxz + dyz)/2 − dz² is −0.19, with z along the axis of Vzz; V2's d orbitals hold 3.25 electrons, and dxy + dx²−y² − (dxz + dyz)/2 − dz² is −0.20, with z along the axis of Vzz. These counts move charge from anions to cations, so they compare only between sites with like neighbours, and to about 0.03 electron. A positive imbalance makes Vzz more positive, but uneven p orbitals, which aren't counted, often outweigh it.", "Where the asymmetry is near 1, Vzz's sign and axis say little.", "The remaining notes are on the crystal's structure and ground state.", "The magnetic order is undecided, since the lowest states are too close to rank with confidence.", "The electrons with a U may settle in several states, and this is the lowest that a search found in this cell."]}, "run_times": {"this_property": ["r²SCAN+U single point with electric field gradients (26 atoms, 112 k-points, spin-polarised): 82 s on 16 vCPUs (AMD EPYC).", "r²SCAN+U single point (26 atoms, 112 k-points, spin-polarised): 92 s on 16 vCPUs (AMD EPYC).", "Together these used 46 vCPU-minutes."]}}